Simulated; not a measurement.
{"what": "Modifying a surface, as before an etch: added O, on Ge(100)-(2×1), with one Cl on each dimer atom", "coverage": "16 O atoms in the cell, which is 12.5 per nm², or 2 for each (1×1) cell of the unreconstructed face", "series": "The coverage changes, through 1, 2, 4, 8, 16 and 24 in the cell.", "method": "Plane-wave PAW DFT in our DFT code, with a smooth cutoff centred on 570 eV, a Γ-centred 3×3 mesh, a dipole correction, and Gaussian smearing of 0.02 eV, extrapolated to zero. Slabs and gases were relaxed in r²SCAN+rVV10. RPBE, rev-vdW-DF2 and HSE06 are single points on the r²SCAN+rVV10 structures and lattice, and of those only rev-vdW-DF2 has dispersion. The cell keeps the untreated lattice, so a modified layer can be strained. Energies have no zero-point, thermal or spin–orbit terms, and none is a barrier. Each slab's energy had a search for lower electronic states, spin-polarised ones included (a lighter one in HSE06). Each gas is the lowest of a few shapes, in each functional's own lowest spin, which needn't be the measured ground state.", "starting_surface": "Cl₈Ge₅₆H₁₆, over 128.0 Å². The slab was cut from the bulk crystal, with 7 atomic layers and an H-capped back. The lowest 2 layers and their H are held.", "search": "Basin hopping with short anneals, on the learned potentials PET-MAD-XS and PET-MAD-S (1.6), which have no spin, tried 17,107 structures, with the added atoms on the surface, in its bonds and beneath it. From the lowest, 200 more were tried on another learned potential. The lowest structures at a neighbouring coverage (after a further search) were also tried here, first on a learned potential. The surface's own atoms could move, but none was added or lost. A structure didn't count if a molecule had come off, if two like added atoms had bonded, if one lay among the held atoms, or if it stood over 6 Å above the starting top. DFT calculated 20 of them and relaxed 14, with PET-MAD-S choosing the optimiser's steps. The lowest in this cell needn't be the real surface's form, nor one that it can reach.", "known_errors": "This kind's check against measurements passed for structures, and missed for energies and levels. In r²SCAN+rVV10, 25 bond lengths of adatoms on metals, Si and Ge were off by a mean 1.3% (0.03 Å), and the commonest site was right in all 30 layers, though for I on Ni(100) the lowest structure was a rebuilt one, and not the measured overlayer. It overbound H, O, Cl and I on metals by a mean 12% of the bond to the free atom (0.41 eV in 14 cases, against a mark of 8%), and by 28% in the four with a halogen. On those 14, rev-vdW-DF2 erred by 12% and RPBE by 5%. They take the lowest calculated coverage, which can be below the measured one. In r²SCAN+rVV10, eight changes of a work function, ionisation energy or electron affinity were off by a mean 38% (0.51 eV, against a mark of 25%), and 11 of 12 measured signs were right. The largest error was 87% (2.6 eV), for O on diamond, where the search found a rebuilt layer that the real surface needn't have. No binding energy was checked on a semiconductor. Against nine measured enthalpies of reactions among main-group gases, the bare electronic energies were off by a mean 2% (0.16 eV) in r²SCAN+rVV10, 8% in RPBE, 5% in rev-vdW-DF2 and 2% in HSE06. Against four of tungsten's fluorides, which also lack spin–orbit coupling, r²SCAN+rVV10 overbound by a mean 7% (0.9 eV). Removal energies haven't been checked against measurements, and aren't etch rates. They can jump by several eV between coverages, with how well the hole heals. Of about 1,600 whose remaining atoms another calculation also reached, a fifth were over 10% lower with the rest in its lowest known form. RPBE's removal energies can be far below the others'. In one test each on Si, TiN and HfO₂, relaxing the slabs in RPBE at its own volume raised them by 1, 5 and 19% (up to 0.65 eV), which closed under a fifth of that difference. A second search, twice as hard and from another seed, ended over 0.05 eV a cell above or below the first in 3 of 78 plain overlayers, and in 33 of 76 rebuilt layers. Those 33 differed by a median 3% of the mean reaction energy (0.04 eV), and four by over 10%. On the same structures and one k-point, VASP differed from our DFT code by a mean 0.7% in both 173 reaction energies (0.01 eV) and 100 removal energies (0.03 eV). Lower structures can still have been missed. A rebuilt layer's shift of levels depends on the structure that its search ended in, which all the methods share. In 76 such layers a second search moved it by a mean 22% (0.24 eV) in r²SCAN+rVV10, and by up to 2 eV, with a change of sign. It moved 78 plain overlayers' shifts by a mean 4%, and seven of those by 0.05 to 0.5 eV.", "lowest_structure_in_r²SCAN+rVV10": "Back bonds broken in the cell: 18. Added atoms that lie beneath a neighbour: 8. Atoms other than H, N, O, S and halogens that lie over 1.2 Å from the starting places that they best match: 8 Ge (up to 2.8 Å; 2 lifted by over 1.5 Å, and at most 1.6). With so many moved, another matching of the atoms could give far fewer broken and new bonds. New bonds among the surface's own atoms: 2 Ge–Ge.", "reaction_energies_eV (negative is downhill)": [{"reaction": "1/2 O₂(g) → O(surface)", "mean_from_the_starting_surface": {"r²SCAN+rVV10": -2.56, "RPBE": -2.06, "rev-vdW-DF2": -2.39, "HSE06": -2.39}, "methods_on_its_sign": "they agree", "mean_from_8_to_16_in_the_cell": {"r²SCAN+rVV10": -2.6, "RPBE": -2.17, "rev-vdW-DF2": -2.38, "HSE06": -2.5}}, {"reaction": "O(g) → O(surface)", "mean_from_the_starting_surface": {"r²SCAN+rVV10": -5.4, "RPBE": -4.95, "rev-vdW-DF2": -5.47, "HSE06": -5.1}, "methods_on_its_sign": "they agree"}, {"reaction": "H₂O(g) → O(surface) + H₂(g)", "mean_from_the_starting_surface": {"r²SCAN+rVV10": -0.08, "RPBE": 0.31, "rev-vdW-DF2": 0.04, "HSE06": 0.23}, "methods_on_its_sign": "they disagree"}], "taking_off_an_atom": {"about": "The energy to take one atom of the surface into the gas, alone or with ligands from within 5 Å. PET-MAD-S ranked up to 12 unlike atoms that have enough within that reach, mostly with only their own and the nearest others, and DFT relaxed what the easiest of those left behind. That had no further search, so each value is an upper bound on its reaction's energy in this cell. A lone atom was taken from a modified site. Bonds and moves are net changes, since a like atom can drop into the hole. Only these products were tried.", "from_this_surface": [{"leaves_as": "GeCl(g)", "its_unpaired_electrons_in_r²SCAN+rVV10": 1, "energy_eV": {"r²SCAN+rVV10": 4.09, "RPBE": 2.79, "rev-vdW-DF2": 3.38, "HSE06": 3.89}, "methods_on_the_sign": "they agree", "bonds_cut": {"Ge–Ge": 1, "Ge–O": 2}, "net_bonds_gained_by_the_rest": {"Ge–O": 2, "Ge–Ge": -1}, "its_ligands": "It had 1 of its 1 ligand already.", "atoms_tried": 4, "largest_move_of_the_rest_Å": 2.0, "doubts": ["Some of these results are doubtful; see the notes after them."], "notes_on_the_results": {"doubts": ["It has little or no gap in r²SCAN+rVV10, and the mesh was chosen for a slab with one."]}}, {"leaves_as": "GeO(g)", "its_unpaired_electrons_in_r²SCAN+rVV10": 0, "energy_eV": {"r²SCAN+rVV10": 3.66, "RPBE": 2.34, "rev-vdW-DF2": 2.83, "HSE06": 3.45}, "methods_on_the_sign": "they agree", "bonds_cut": {"Ge–Ge": 1, "Ge–Cl": 1, "Ge–O": 2}, "net_bonds_gained_by_the_rest": {"Ge–Cl": 1, "Ge–O": 1}, "its_ligands": "It had 1 of its 1 ligand already.", "atoms_tried": 4, "largest_move_of_the_rest_Å": 2.23}], "from_the_starting_surface": [{"leaves_as": "GeCl(g)", "its_unpaired_electrons_in_r²SCAN+rVV10": 1, "energy_eV": {"r²SCAN+rVV10": 4.75, "RPBE": 3.36, "rev-vdW-DF2": 3.96, "HSE06": 4.51}, "methods_on_the_sign": "they agree", "bonds_cut": {"Ge–Ge": 3}, "its_ligands": "It had 1 of its 1 ligand already.", "atoms_tried": 2, "largest_move_of_the_rest_Å": 1.55, "with_the_rest_in_its_lowest_known_form": {"about": "Another calculation reached a lower structure of the remaining atoms, from another starting surface on the same held atoms. Getting there from this one may take several hops, which weren't calculated.", "energy_eV": {"r²SCAN+rVV10": 4.51, "RPBE": 3.48, "rev-vdW-DF2": 3.78, "HSE06": 4.32}}}]}, "the_modified_layer": {"about": "All in r²SCAN+rVV10, as means over each group. For the surface's own atoms, two numbers are the values before and after the modification. Bonds are judged by distance. A back bond joins two of the starting surface's atoms, other than H and terminal groups, and counts as broken once it's 25% longer or another atom has gone into it. ICOHP (more negative for a stronger covalent bond, and not a bond energy) and the bond order ICOBI come from our DFT code's own, still provisional projection, and compare only between bonds of the same elements. Bader's charges are left out where their basins are in doubt. Löwdin's depend on the projection, and show only trends.", "added_atoms": [{"atoms": "8 O, bonded to 2 Ge, with at least one of those over 0.6 Å above it", "height_over_those_Å": 0.05, "Bader_charge_e": -1.25, "Löwdin_charge_e": -0.73, "O–Ge": {"length_Å": 1.761, "ICOHP_eV": -7.6, "ICOBI": 0.78}}, {"atoms": "8 O, bonded to 2 Ge", "height_over_those_Å": 0.08, "Bader_charge_e": -1.28, "Löwdin_charge_e": -0.75, "O–Ge": {"length_Å": 1.753, "ICOHP_eV": -7.63, "ICOBI": 0.77}}], "lowest_and_highest_added_atom_over_the_starting_top_Å": [-2.84, -0.25], "mean_distance_to_the_nearest_like_added_atom_Å": {"O": 2.73}, "the_surface's_atoms": [{"atoms": "2 Ge, bonded to 1 O of the added atoms", "rise_Å": -0.14, "Bader_charge_e": [-0.01, 0.71], "change_of_Löwdin_charge_e": 0.55, "back_bonds_an_atom": {"before": 4.0, "kept": 2.0, "broken": 2.0, "new": {"Ge": 1.0}}, "kept_back_bonds": {"to": "Ge", "length_Å": [2.462, 2.463], "ICOHP_eV": [-5.08, -5.16], "ICOBI": [0.874, 0.835]}}, {"atoms": "6 Ge, bonded to 2 O of the added atoms", "rise_Å": 0.19, "Bader_charge_e": [0.17, 1.44], "change_of_Löwdin_charge_e": 0.9, "back_bonds_an_atom": {"before": 3.7, "kept": 1.7, "broken": 2.0}, "kept_back_bonds": {"to": "Ge", "length_Å": [2.459, 2.438], "ICOHP_eV": [-5.11, -5.4], "ICOBI": [0.87, 0.817]}}, {"atoms": "4 Ge, bonded to 3 O of the added atoms", "rise_Å": 1.38, "Bader_charge_e": [0.52, 2.39], "change_of_Löwdin_charge_e": 1.17, "back_bonds_an_atom": {"before": 3.0, "kept": 0.0, "broken": 3.0}}, {"atoms": "2 lifted Ge, bonded to 3 O of the added atoms", "rise_Å": 1.58, "Bader_charge_e": [0.52, 2.4], "change_of_Löwdin_charge_e": 1.17, "back_bonds_an_atom": {"before": 3.0, "kept": 0.0, "broken": 3.0}}], "broken_back_bonds_in_the_cell": 18}, "levels_eV": {"about": "The edges are the highest filled and lowest empty levels on the mesh, from the vacuum over the top face. The whole slab's are often states of its untreated back, so the upper half's take only levels with a third or more of their weight above about the starting slab's middle, and can jump by 1 eV or more as a level crosses that share. They are a thin slab's, which may be surface states, and aren't the bulk's ionisation energy or electron affinity.", "edges": {"r²SCAN+rVV10": {"before": {"whole_slab": [-6.4, -5.08], "upper_half": [-6.4, -5.08]}, "after": {"whole_slab": [-6.16, -4.76], "upper_half": [-6.16, -4.76]}}, "HSE06": {"before": {"whole_slab": [-6.65, -4.92], "upper_half": [-6.65, -4.92]}, "after": {"whole_slab": [-6.41, -4.62], "upper_half": [-6.41, -4.62]}}}, "rise_of_the_vacuum_level_over_the_held_atoms'_potential": {"r²SCAN+rVV10": -0.14, "RPBE": -0.14, "rev-vdW-DF2": -0.12, "HSE06": -0.16}}, "other_structures": {"others_that_r²SCAN+rVV10_relaxed_to_within_0.01_to_0.2_eV_a_cell": 3}, "structure": {"about": "Relaxed in r²SCAN+rVV10, in Cartesian Å, and without its 48 deepest atoms.", "cell": [[11.313, 0.0, 0.0], [0.0, 11.313, 0.0], [0.0, 0.0, 31.0]], "added": ["O 1.65 9.51 13.03", "O 7.30 3.86 13.01", "O 8.71 6.17 12.42", "O 3.05 0.51 12.41", "O 5.14 2.27 12.24", "O 10.80 7.94 12.24", "O 2.39 3.08 11.91", "O 8.05 8.74 11.91", "O 4.43 4.91 11.62", "O 10.09 10.57 11.62", "O 9.74 3.70 11.52", "O 4.09 9.36 11.52", "O 7.70 1.59 11.37", "O 2.05 7.25 11.37", "O 5.73 11.25 10.45", "O 0.07 5.60 10.45"], "others": ["Cl 9.97 4.35 14.66", "Cl 4.33 10.02 14.65", "Cl 3.90 3.96 14.63", "Cl 9.56 9.61 14.62", "Cl 7.15 1.03 14.44", "Cl 1.48 6.67 14.43", "Cl 0.32 1.44 13.72", "Cl 5.97 7.11 13.72", "Ge 3.27 10.16 12.84", "Ge 8.92 4.51 12.84", "Ge 1.16 7.86 12.73", "Ge 6.81 2.21 12.73", "Ge 3.95 3.52 12.57", "Ge 9.61 9.18 12.56", "Ge 7.28 7.15 12.05", "Ge 1.63 1.49 12.05", "Ge 10.15 4.44 9.95", "Ge 4.49 10.10 9.95", "Ge 4.77 4.87 9.88", "Ge 10.43 10.53 9.87", "Ge 6.89 1.13 9.87", "Ge 1.24 6.79 9.86", "Ge 6.54 6.60 9.82", "Ge 0.89 0.95 9.82", "Ge 5.66 2.88 8.68", "Ge 0.00 8.54 8.68", "Ge 2.79 11.30 8.63", "Ge 8.44 5.65 8.63", "Ge 5.63 8.46 8.55", "Ge 11.29 2.80 8.55", "Ge 2.89 5.65 8.52", "Ge 8.55 11.31 8.52"]}, "run_times": ["r²SCAN+rVV10 relaxation of the starting surface in our DFT code, with other functionals' single points (80 atoms): 775 s on 16 vCPUs (AMD EPYC).", "r²SCAN+rVV10 relaxations of a gas in our DFT code, with other functionals' single points, 6 runs (1 to 3 atoms): 29 to 800 s each on 8 vCPUs (AMD EPYC).", "relaxations with the treatment undone, on the learned potential PET-MAD-S (1.6): 59 s on 16 vCPUs (Intel Xeon).", "r²SCAN+rVV10 relaxations of the surfaces that products leave behind, in our DFT code, with other functionals' single points (78 atoms): 4,196 s on 16 vCPUs (Intel Xeon).", "HSE06 single points in our DFT code, from r²SCAN+rVV10's states, 2 runs (80 to 94 atoms): 105 to 193 s each on one H100.", "a look for atoms to remove, on the learned potential PET-MAD-S (1.6): 32 s on 16 vCPUs (Intel Xeon).", "basin hopping on the learned potentials PET-MAD-XS and PET-MAD-S (1.6), 4 runs (96 atoms): 1,947 to 2,652 s each on 16 vCPUs (AMD EPYC, Intel Xeon).", "random changes to structures, with no calculation: 6 s on 4 vCPUs (AMD EPYC).", "relaxations with a learned potential, and not DFT, 2 runs (96 atoms): 2 to 30 s each on one shared H100.", "r²SCAN+rVV10 relaxations of a coverage's candidates in our DFT code, with other functionals' single points (96 atoms): 4,439 s on 32 vCPUs (Intel Xeon).", "r²SCAN+rVV10 relaxations of the surfaces that products leave behind, in our DFT code, with other functionals' single points (94 atoms): 3,520 s on 32 vCPUs (AMD EPYC)."]}